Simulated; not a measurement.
{"formula": "CsRbAu2Se2", "space_group": "Amm2", "property": "Mössbauer parameters", "of": {"nucleus": "197Au"}, "method": {"name": "r²SCAN+rVV10", "program": "dft", "known_error": "Those of linear gold(I) were 11 to 38% too small, and those of square-planar gold(III) up to 1.9 mm/s off, most of all where the measured one is near zero."}, "notes": ["Spin–orbit coupling is left out, which can move the gradients at and beside Au. In our tests it moved some heavy elements' by next to nothing, and Bi's in Bi₂Se₃ by over half.", "The line was fitted to shifts from −1.47 to +2.45 mm/s, so one outside that range may be further off.", "The remaining notes are on the crystal's structure and ground state.", "The gap in r²SCAN+rVV10 is typically 20 to 30% too narrow, by our tests."], "values": {"sites": {"Au": {"isomer_shift_mm_per_s": null, "quadrupole_splitting_mm_per_s": -5.23, "Vzz_1e21_V_per_m2": -49.2, "asymmetry": 0.12, "Vzz_axis": "towards a neighbouring Se"}}}, "structure": {"cell": {"a": 6.739, "b": 6.921, "c": 8.54}, "sites": [["Cs", "2a", 0, 0, 0], ["Rb", "2b", 0.5, 0, 0.2608], ["Au", "4c", 0.2492, 0, 0.6236], ["Se", "2a", 0, 0, 0.4171], ["Se", "2b", 0.5, 0, 0.8285]], "relaxed_in": "r²SCAN+rVV10", "starting_structure": "a calculated one from the Open Quantum Materials Database"}, "ground_state": {"method": "r²SCAN+rVV10", "program": "dft", "energy_above_hull_meV_per_atom": 6, "magnetic_order": "none"}, "notes_on_the_results": {"notes": ["The parameters are for atoms at rest. Velocities are for the γ ray of 77.3 keV. The splitting has the sign of eQVzz, for the ground level's tabulated quadrupole moment Q of +547 mb (Stone, IAEA, INDC(NDS)-0833, 2021).", "At Au the isomer shift comes out as +2.94 mm/s.", "By Löwdin's projections in the DFT code, Au's d orbitals hold 9.71 electrons, and dxy + dx²−y² − (dxz + dyz)/2 − dz² is +0.22, with z along the axis of Vzz. These counts move charge from anions to cations, so they compare only between sites with like neighbours, and to about 0.03 electron. A positive imbalance makes Vzz more positive, but uneven p orbitals, which aren't counted, often outweigh it.", "The isomer shift is against a source in Pt, from the density at the nucleus by a straight line that is fitted to the measured shifts of 12 sites. It misses those by nearly a fifth of their range, so the shift isn't given as a value."]}, "run_times": {"this_property": ["r²SCAN+rVV10 single point with electric field gradients (6 atoms, 192 k-points): 36 s on 4 vCPUs (Intel Xeon).", "r²SCAN+rVV10 single point (6 atoms, 192 k-points): 36 s on 4 vCPUs (Intel Xeon).", "Together these used 4.8 vCPU-minutes."]}}